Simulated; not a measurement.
{"material": "Co(0001) on CaTiO₃(001) (orthorhombic perovskite structure)", "family": "metal films on oxides and halides", "design": {"metal": "Co(0001)", "substrate": "CaTiO3(001)"}, "interface": "Co(0001) on CaTiO₃(001) (orthorhombic perovskite structure)", "metal_structure": "hcp", "model": "A clean film on a clean face, at 0 K. It is strained to a common cell with at least six of its atoms to a layer, and never to a smaller one or a multiple of that, even where the two lattices match, so it usually meets the face at many different sites. The work of adhesion is the work to part them, or twice the metal's surface energy if that is less. The contact angle follows from it by the Young–Dupré equation.", "method": "r²SCAN+rVV10 with PAW at 450 eV, in the DFT code. The learned potential PET-MAD searched for the face's reconstruction and the film's placing, and DFT relaxed the lowest that it found, with the ceramic's lower half held and the film's outer layers rigid. There is no dipole correction. Each material's crystal and surface energy, and an insulator's band edges, were calculated once beforehand, and aren't among this design's timed runs.", "check_against_measurements": {"summary": "The work of adhesion was compared with published wetting, mostly read at second hand (Harding 1970, Ogino 1973, Li 1992, Gladkikh 2015, and others). Nearly all is of liquid drops, whose works were divided by 0.78, the median ratio of the liquids' measured tensions to the calculated surface energies. On 46 pairs, changes were 0.73 J/m² off, against 0.84 for predicting none, but changes of substrate alone were no better than predicting none, and Fe, Co and Ni on silica came out about 1 J/m² too low. So the least change is supported only for a change of metal. A single contact angle, fitted to all pairs, does better, at 0.60. Pairs that reacted in the laboratory were left out, though some are allowed here, such as Ti on MgO. The angle was not scored, and the height and the barrier are unchecked. Three pairs that were found later, on Y₂O₃ and BaTiO₃, were missed by 0.4 to 0.6 J/m², and leave those figures nearly as they are. Only 16 of the listed crystals were compared, so the rest are unchecked, as are films of Sb, Bi and compounds.", "properties": {"work of adhesion": {"bar": "missed, with an error in a change of 0.73 J/m² where at most 0.45 was allowed, and 73% of signs right where 80% were needed", "least_change_taken_as_resolved": "0.8 J/m²"}}, "failed": {"a work of adhesion's change between two substrates": "an error in a change of 0.68 J/m², against a bar of 0.45 and 0.60 for predicting no change"}}, "warnings": ["A barrier below about 1 eV may be no barrier at all, since r²SCAN's Fermi level stops near its own conduction edge, which lies up to 0.8 eV below HSE06's.", "The pair was screened for reactions by a potential with no spin, which can miss this metal's.", "There is no Hubbard U, and no spin unless the metal is a magnet, so electrons that pass to the oxide's cations are poorly described."], "work_of_adhesion_J_per_m2": 1.33, "work_to_part_J_per_m2": 1.33, "work_to_part_before_sides_relax_J_per_m2": 2.14, "work_to_part_by_PET_MAD_J_per_m2": 1.32, "given_back_as_sides_relax_J_per_m2": {"film": 0.16, "ceramic": 0.66}, "contact_angle_degrees": 119, "metal_surface_energy_J_per_m2": 2.55, "ceramic_surface_energy_mean_of_both_faces_J_per_m2": 1.35, "first_layer_above_highest_ceramic_atom_angstrom": 1.47, "first_layer_to_nearest_ceramic_atom": {"Co–O": {"least_angstrom": 1.97, "mean_angstrom": 2.32, "film_atoms": 16, "film_atoms_near_the_least": 12, "near_means_within_angstrom": 0.35}, "Co–Ca": {"least_angstrom": 2.91, "mean_angstrom": 3.31, "film_atoms": 16, "film_atoms_near_the_least": 9, "near_means_within_angstrom": 0.35}, "Co–Ti": {"least_angstrom": 2.7, "mean_angstrom": 3.26, "film_atoms": 16, "film_atoms_near_the_least": 6, "near_means_within_angstrom": 0.35}}, "in_the_top_angstrom_of_a_cell_of_the_bare_face": "4 O, 2 Ca and 2 Ti", "area_angstrom2": 82.7, "film_principal_strains": [0.0528, -0.0667], "angle_as_laid_between_film_shortest_in_plane_bond_and_face_shortest_repeat_degrees": 11.3, "k_mesh": [3, 3, 1], "electron_barrier_with_HSE06_edges_eV": 0.14, "ceramic_HSE06_gap_on_its_mesh_eV": 3.94, "barrier_range_over_the_middle_atoms_eV": 0.66, "barrier_definition": "The bulk's HSE06 conduction edge, lined up on the electrostatic potential at the slab's middle atoms, less the slab's r²SCAN+rVV10 Fermi level. The range is the span of those atoms' line-ups. That span is between single sites of a thin, relaxed slab, and isn't the mean's error. In 173 test designs the innermost atoms alone moved the mean by at most about 0.25 eV.", "bulk_HSE06_and_r2SCAN_edges_seconds_on_16_CPUs": 83, "crystals": ["CaTiO₃ is indexed in Pnma, with a = 5.435 Å, b = 7.608 Å, c = 5.350 Å, as DFT relaxed it. It started from the Crystallography Open Database's entry 1567488, which PET-MAD relaxed first."], "structure_relaxed_by_PET_MAD": {"cell_angstrom": [[5.435, 7.608, 0.0], [-5.435, 7.608, 0.0], [0.0, 0.0, 28.402]], "elements": ["O", "O", "O", "O", "O", "O", "Ca", "Ca", "Ti", "Ti", "Ti", "Ti", "Ca", "Ca", "O", "O", "O", "O", "O", "O", "O", "O", "O", "O", "O", "O", "Ca", "Ca", "Ti", "Ti", "Ti", "Ti", "Ca", "Ca", "O", "O", "O", "O", "O", "O", "O", "O", "O", "O", "O", "O", "Ca", "Ca", "Ti", "Ti", "Ti", "Ti", "Ca", "Ca", "O", "O", "O", "O", "O", "O", "O", "O", "O", "O", "O", "O", "Ca", "Ca", "Ti", "Ti", "Ti", "Ti", "Ca", "Ca", "O", "O", "O", "O", "O", "O", "Co", "Co", "Co", "Co", "Co", "Co", "Co", "Co", "Co", "Co", "Co", "Co", "Co", "Co", "Co", "Co", "Co", "Co", "Co", "Co", "Co", "Co", "Co", "Co", "Co", "Co", "Co", "Co", "Co", "Co", "Co", "Co", "Co", "Co", "Co", "Co", "Co", "Co", "Co", "Co", "Co", "Co", "Co", "Co", "Co", "Co", "Co", "Co", "Co", "Co", "Co", "Co", "Co", "Co", "Co", "Co", "Co", "Co", "Co", "Co", "Co", "Co", "Co", "Co"], "positions_angstrom": [[-0.917, 11.352, 5.5], [-0.917, 3.744, 5.5], [-0.917, 7.666, 5.5], [4.517, 7.666, 5.5], [2.549, 5.705, 5.98], [-2.886, 5.705, 5.98], [0.227, 1.901, 6.401], [0.227, 9.509, 6.401], [-2.404, 7.555, 6.432], [3.031, 7.555, 6.432], [-2.404, 11.463, 6.432], [-2.404, 3.855, 6.432], [0.188, 13.313, 6.199], [0.188, 5.705, 6.199], [-2.844, 9.509, 6.447], [2.591, 9.509, 6.447], [1.121, 3.99, 7.495], [1.121, 11.598, 7.495], [1.121, 7.42, 7.495], [-4.314, 7.42, 7.495], [-1.641, 11.666, 8.058], [-1.641, 4.058, 8.058], [3.794, 7.352, 8.058], [-1.641, 7.352, 8.058], [-0.138, 9.509, 8.684], [-0.138, 1.902, 8.684], [2.568, 5.705, 9.132], [-2.866, 5.705, 9.132], [-5.295, 7.622, 9.054], [0.14, 7.622, 9.054], [0.14, 3.789, 9.054], [0.14, 11.397, 9.054], [-2.463, 9.509, 9.134], [2.972, 9.509, 9.134], [0.127, 5.705, 9.452], [0.127, 13.313, 9.452], [1.579, 3.496, 10.22], [1.579, 11.104, 10.22], [-3.856, 7.916, 10.22], [1.579, 7.916, 10.22], [-1.137, 11.135, 10.709], [-1.133, 3.511, 10.709], [-1.134, 7.904, 10.716], [4.305, 7.887, 10.727], [2.809, 5.716, 11.454], [-2.572, 5.706, 11.448], [0.223, 1.904, 11.776], [0.247, 9.533, 11.738], [-2.648, 7.622, 11.792], [2.83, 7.624, 11.814], [-2.603, 11.401, 11.812], [-2.663, 3.792, 11.808], [-0.129, 13.305, 11.796], [-0.117, 5.698, 11.746], [-2.883, 9.526, 12.158], [2.583, 9.487, 12.173], [1.15, 4.163, 13.025], [1.138, 11.703, 12.86], [1.161, 7.258, 13.039], [-4.298, 7.295, 12.928], [-1.596, 11.646, 13.392], [-1.543, 3.968, 13.394], [3.883, 7.411, 13.439], [-1.608, 7.406, 13.387], [-0.169, 9.499, 14.043], [0.005, 1.913, 14.221], [2.648, 5.718, 14.393], [-2.811, 5.66, 14.405], [-5.269, 7.581, 14.574], [-0.023, 7.616, 14.462], [0.047, 3.823, 14.502], [0.138, 11.331, 14.568], [-2.541, 9.581, 14.4], [3.005, 9.443, 14.424], [-0.231, 5.742, 14.967], [0.038, 13.257, 14.911], [1.736, 3.724, 15.667], [1.839, 11.177, 15.272], [-3.531, 7.722, 15.45], [1.522, 7.99, 15.709], [4.7, 13.642, 16.826], [3.632, 11.367, 17.057], [2.529, 8.907, 17.163], [7.119, 14.281, 17.095], [3.234, 15.53, 16.908], [2.226, 13.237, 17.253], [1.274, 10.937, 17.02], [5.588, 16.057, 16.972], [1.986, 17.57, 17.113], [0.912, 15.194, 17.025], [-0.188, 12.828, 16.793], [4.37, 18.051, 17.035], [0.504, 19.279, 17.076], [-0.556, 17.006, 17.077], [-1.41, 14.765, 17.071], [2.849, 19.813, 17.069], [4.576, 15.078, 18.843], [3.638, 12.786, 18.97], [2.568, 10.395, 18.971], [6.942, 15.56, 19.065], [3.272, 16.985, 18.929], [2.243, 14.684, 19.024], [1.146, 12.222, 18.989], [5.638, 17.501, 18.932], [1.904, 18.905, 19.06], [0.865, 16.559, 18.967], [-0.122, 14.177, 18.932], [4.273, 19.425, 18.894], [5.988, 13.222, 18.922], [4.91, 10.845, 18.96], [-1.514, 16.084, 18.986], [2.922, 21.291, 18.943], [4.656, 13.705, 20.899], [3.637, 11.328, 20.899], [2.618, 8.95, 20.899], [7.033, 14.181, 20.899], [3.297, 15.607, 20.899], [2.278, 13.23, 20.899], [1.259, 10.852, 20.899], [5.675, 16.083, 20.899], [1.938, 17.509, 20.899], [0.919, 15.132, 20.899], [-0.1, 12.754, 20.899], [4.316, 17.985, 20.899], [0.58, 19.411, 20.899], [-0.439, 17.034, 20.899], [-1.458, 14.656, 20.899], [2.957, 19.886, 20.899], [4.542, 15.132, 22.902], [3.523, 12.754, 22.902], [2.504, 10.377, 22.902], [6.92, 15.607, 22.902], [3.184, 17.034, 22.902], [2.165, 14.656, 22.902], [1.146, 12.279, 22.902], [5.561, 17.509, 22.902], [1.825, 18.936, 22.902], [0.806, 16.558, 22.902], [-0.213, 14.181, 22.902], [4.203, 19.411, 22.902], [5.901, 13.23, 22.902], [4.882, 10.852, 22.902], [-1.572, 16.083, 22.902], [2.844, 21.313, 22.902]]}, "structure_relaxed_by_DFT": {"cell_angstrom": [[5.435, 7.608, 0.0], [-5.435, 7.608, 0.0], [0.0, 0.0, 28.402]], "elements": ["O", "O", "O", "O", "O", "O", "Ca", "Ca", "Ti", "Ti", "Ti", "Ti", "Ca", "Ca", "O", "O", "O", "O", "O", "O", "O", "O", "O", "O", "O", "O", "Ca", "Ca", "Ti", "Ti", "Ti", "Ti", "Ca", "Ca", "O", "O", "O", "O", "O", "O", "O", "O", "O", "O", "O", "O", "Ca", "Ca", "Ti", "Ti", "Ti", "Ti", "Ca", "Ca", "O", "O", "O", "O", "O", "O", "O", "O", "O", "O", "O", "O", "Ca", "Ca", "Ti", "Ti", "Ti", "Ti", "Ca", "Ca", "O", "O", "O", "O", "O", "O", "Co", "Co", "Co", "Co", "Co", "Co", "Co", "Co", "Co", "Co", "Co", "Co", "Co", "Co", "Co", "Co", "Co", "Co", "Co", "Co", "Co", "Co", "Co", "Co", "Co", "Co", "Co", "Co", "Co", "Co", "Co", "Co", "Co", "Co", "Co", "Co", "Co", "Co", "Co", "Co", "Co", "Co", "Co", "Co", "Co", "Co", "Co", "Co", "Co", "Co", "Co", "Co", "Co", "Co", "Co", "Co", "Co", "Co", "Co", "Co", "Co", "Co", "Co", "Co"], "positions_angstrom": [[-0.917, 11.352, 5.5], [-0.917, 3.744, 5.5], [-0.917, 7.666, 5.5], [4.517, 7.666, 5.5], [2.549, 5.705, 5.98], [-2.886, 5.705, 5.98], [0.227, 1.901, 6.401], [0.227, 9.509, 6.401], [-2.404, 7.555, 6.432], [3.031, 7.555, 6.432], [-2.404, 11.463, 6.432], [-2.404, 3.855, 6.432], [0.188, 13.313, 6.199], [0.188, 5.705, 6.199], [-2.844, 9.509, 6.447], [2.591, 9.509, 6.447], [1.121, 3.99, 7.495], [1.121, 11.598, 7.495], [1.121, 7.42, 7.495], [-4.314, 7.42, 7.495], [-1.641, 11.666, 8.058], [-1.641, 4.058, 8.058], [3.794, 7.352, 8.058], [-1.641, 7.352, 8.058], [-0.138, 9.509, 8.684], [-0.138, 1.902, 8.684], [2.568, 5.705, 9.132], [-2.866, 5.705, 9.132], [-5.295, 7.622, 9.054], [0.14, 7.622, 9.054], [0.14, 3.789, 9.054], [0.14, 11.397, 9.054], [-2.463, 9.509, 9.134], [2.972, 9.509, 9.134], [0.127, 5.705, 9.452], [0.127, 13.313, 9.452], [1.579, 3.496, 10.22], [1.579, 11.104, 10.22], [-3.856, 7.916, 10.22], [1.579, 7.916, 10.22], [-1.13, 11.129, 10.699], [-1.125, 3.507, 10.684], [-1.131, 7.909, 10.689], [4.313, 7.889, 10.706], [2.812, 5.71, 11.434], [-2.58, 5.706, 11.434], [0.236, 1.908, 11.768], [0.257, 9.521, 11.722], [-2.64, 7.628, 11.791], [2.83, 7.618, 11.803], [-2.607, 11.4, 11.82], [-2.633, 3.788, 11.796], [-0.158, 13.296, 11.789], [-0.139, 5.697, 11.756], [-2.866, 9.527, 12.168], [2.605, 9.491, 12.158], [1.131, 4.136, 12.972], [1.132, 11.691, 12.853], [1.14, 7.286, 12.957], [-4.327, 7.308, 12.87], [-1.6, 11.67, 13.408], [-1.578, 3.993, 13.385], [3.845, 7.369, 13.44], [-1.627, 7.406, 13.383], [-0.158, 9.515, 14.044], [-0.055, 1.905, 14.191], [2.542, 5.71, 14.395], [-2.834, 5.691, 14.401], [-5.274, 7.576, 14.484], [0.016, 7.619, 14.412], [0.044, 3.817, 14.478], [0.186, 11.356, 14.476], [-2.558, 9.6, 14.431], [2.96, 9.429, 14.414], [-0.161, 5.752, 14.885], [0.108, 13.256, 14.853], [1.627, 3.734, 15.626], [1.848, 11.18, 15.36], [-3.63, 7.751, 15.403], [1.474, 7.946, 15.643], [4.548, 13.678, 16.857], [3.442, 11.302, 16.952], [2.43, 8.91, 17.224], [6.999, 14.236, 17.239], [3.176, 15.569, 17.02], [2.156, 13.264, 17.37], [1.08, 10.965, 17.159], [5.49, 16.089, 17.048], [1.862, 17.581, 17.24], [0.805, 15.264, 17.104], [-0.293, 12.863, 16.81], [4.246, 17.998, 17.149], [0.391, 19.416, 17.184], [-0.639, 17.054, 17.158], [-1.508, 14.721, 17.205], [2.829, 19.875, 17.125], [5.059, 14.866, 19.036], [4.059, 12.535, 19.016], [3.034, 10.175, 19.117], [7.449, 15.387, 19.227], [3.711, 16.792, 19.11], [2.716, 14.457, 19.19], [1.68, 12.037, 19.224], [6.073, 17.26, 19.118], [2.382, 18.709, 19.198], [1.326, 16.311, 19.168], [0.308, 13.93, 19.036], [4.768, 19.236, 19.072], [6.425, 12.988, 19.163], [5.41, 10.62, 19.157], [-1.03, 15.862, 19.185], [3.366, 21.084, 19.146], [4.447, 13.768, 21.187], [3.428, 11.39, 21.187], [2.409, 9.013, 21.187], [6.824, 14.243, 21.187], [3.088, 15.669, 21.187], [2.069, 13.292, 21.187], [1.05, 10.915, 21.187], [5.466, 16.145, 21.187], [1.729, 17.571, 21.187], [0.71, 15.194, 21.187], [-0.309, 12.816, 21.187], [4.107, 18.047, 21.187], [0.371, 19.473, 21.187], [-0.648, 17.096, 21.187], [-1.667, 14.718, 21.187], [2.748, 19.949, 21.187], [4.333, 15.194, 23.19], [3.314, 12.817, 23.19], [2.295, 10.439, 23.19], [6.711, 15.67, 23.19], [2.975, 17.096, 23.19], [1.956, 14.718, 23.19], [0.937, 12.341, 23.19], [5.352, 17.571, 23.19], [1.616, 18.998, 23.19], [0.597, 16.62, 23.19], [-0.422, 14.243, 23.19], [3.994, 19.473, 23.19], [5.692, 13.292, 23.19], [4.673, 10.915, 23.19], [-1.781, 16.145, 23.19], [2.635, 21.375, 23.19]]}, "notes_on_the_results": {"warnings": ["The ceramic's top, from which the height is taken, is at its highest O, and 0.25 Å above the bare face's. Of the atoms in its outer 1 Å, 2 of 8 O have risen by 0.23 to 0.25 Å, 2 of 8 O have sunk by 0.25 to 0.40 Å and 2 of 4 Ca have sunk by 0.30 to 0.31 Å. The rest have kept their heights within 0.1 Å."]}, "run_times": ["search of a film's placings with PET-MAD (144 atoms): 135 s on 16 vCPUs (AMD EPYC).", "r²SCAN+rVV10 relaxation of a slab (144 atoms): 3,819 s on 60 vCPUs (Intel Xeon).", "r²SCAN+rVV10 relaxation of a slab, 4 runs (64 to 80 atoms): 226 to 3,366 s each on 16 vCPUs (AMD EPYC, Intel Xeon).", "r²SCAN+rVV10 levels of a slab (144 atoms): 274 s on 60 vCPUs (Intel Xeon)."]}